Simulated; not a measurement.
{"material": "amorphous SiO₂/largely crystalline HfO₂ with an oxide layer of 50% Ba and 50% Bi", "family": "dipole layers between amorphous silica and largely crystalline hafnia", "design": {"dopant": "Ba", "codopant": "Bi", "share": 50}, "added_cations_1e14_per_cm2": {"Ba": 3.63, "Bi": 3.63}, "method": "Learned potentials made this structure. NEP89 quenched the two films, and PET-MAD relaxed them, and then, with every mass set to 25 u, melted the middle of the stack at 5000 K, held it at 3200 K for 4.5 ps, cooled it to 1400 K in 9 ps and then to 100 K, and relaxed it. r²SCAN at 500 eV (PAW, Γ point, dipole correction) then relaxed it for up to 12 steps, towards 0.12 eV/Å. Atoms tagged 0 stayed where the potentials put them, and those tagged 2 moved as one body. The undoped stacks' and crystalline oxides' values were calculated beforehand in the DFT code, with the same PAW files. A threshold shift is the vacuum step of a blank, which is the same stack with a layer of HfO₂, less this stack's.", "check_against_measurements": "This method missed its check: for six elements, differences between mean shifts were 0.32 V off, where 0.25 was allowed and predicting no change gives 0.44. That supports a large change's direction, and not its size. The other quantities are unchecked. No measured shift was compared for Ba. No measured shift was compared for Bi.", "limits": "There is no silicon channel, gate metal or fixed charge, and the layer was put at the interface by hand. The potentials have no explicit long-range electrostatics. PET-MAD's energies favour large dipoles more than r²SCAN's do, so it probably exaggerates differences between layers. The slab's free faces can set its gap. The melt's height is fixed by an assumed volume for each oxide, which the added thickness mostly repeats.", "note": "This is one small glass. Its step scatters from glass to glass by 0.6 to 1.2 V, depending on the layer, so only the mean of many is a prediction. A state's shares are as the DFT code divides it among the atoms, and another division would give other shares.", "zero_of_the_shifts": "The blank only adds HfO₂ to HfO₂, which should shift nothing, yet its vacuum step lies 0.26 ± 0.05 V from that of the stack with no layer, for an unknown cause. So the zero of these shifts is unsure by about that much, and those from the blank were mostly more negative than the measured ones.", "threshold_shift_of_all_cells_V": {"mean": -1.156, "standard_error": 0.077, "cells": 127, "mean_from_the_stack_with_no_layer": -0.893}, "r2SCAN": {"vacuum_step_hafnia_less_silica_eV": -1.193, "slab_gap_eV": 3.533, "highest_filled_state_shares": {"O": 0.92, "Si": 0.03, "Hf": 0.01, "Bi": 0.02, "Ba": 0.01}, "lowest_empty_state_shares": {"O": 0.49, "Si": 0.01, "Hf": 0.07, "Bi": 0.41, "Ba": 0.02}, "threshold_shift_V": 0.048, "largest_force_left_eV_per_angstrom": 0.038, "dopants": {"Ba": {"effective_coordination_number": 5.13, "oxygen_bond_angstrom": 2.716, "share_of_its_oxygens_on_Si": 0.72, "share_of_its_oxygens_on_Hf": 0.28}, "Bi": {"effective_coordination_number": 3.62, "oxygen_bond_angstrom": 2.204, "share_of_its_oxygens_on_Si": 0.3, "share_of_its_oxygens_on_Hf": 0.4}}, "Si_O_Si_bridges": 43, "oxygens_on_one_Si": 11, "O_O_bonds": 0}, "structure_from_the_learned_potentials": {"cell_angstrom": [10.5, 10.5, 30.0], "elements": "O O O O O O O O O Si O O Si Si O Si Si Si O O O O O O O Si O O O O O Si O O O O O O O O O O Si Si Si O Si O O O Si O O O Si Si O O Si Si Si O Si O Si Si O O Si O Si Si O Hf O O Hf Hf Hf O O Hf Hf O O O O Hf O O O O Hf Hf Hf Hf Hf O O O O Hf Hf O O O Hf O Hf O O O Hf Hf O O Hf O O Hf O Hf O O O Hf Hf O O O O O O Hf O O O O O O O O O O Bi O O Ba Ba O O Ba O Ba O O O Bi O Bi Bi O", "tags": "011011101101010001010010001001110010000111001101111111010001000001001111211122121221111211221111112221122222122211212222221212211111221222121111111111111111111111", "positions_angstrom": [[2.528, 2.356, 7.951], [3.879, 9.047, 9.494], [9.678, 0.89, 10.372], [9.384, 2.866, 5.678], [2.948, 2.827, 12.396], [10.478, 4.916, 12.325], [10.318, 0.801, 16.8], [5.701, 1.542, 8.336], [5.023, 1.914, 10.92], [2.361, 8.465, 9.873], [9.777, 0.232, 5.948], [2.483, 7.721, 11.275], [1.121, 2.605, 8.725], [8.399, 1.62, 11.052], [4.651, 5.591, 5.408], [5.046, 5.304, 8.563], [5.757, 1.38, 6.724], [10.023, 9.876, 9.892], [10.267, 6.33, 7.764], [5.398, 1.65, 15.778], [6.161, 8.542, 8.066], [0.676, 4.146, 8.568], [5.242, 5.173, 19.074], [8.3, 8.687, 6.396], [2.06, 7.514, 8.549], [2.782, 2.344, 6.332], [3.681, 6.934, 16.408], [6.246, 7.569, 5.623], [6.214, 5.723, 7.531], [9.09, 8.881, 10.813], [1.12, 9.569, 9.94], [9.046, 4.64, 11.606], [2.756, 3.814, 5.644], [6.211, 10.37, 6.249], [7.43, 2.242, 9.928], [10.495, 1.789, 7.884], [9.468, 9.701, 8.402], [2.093, 6.323, 6.239], [4.251, 1.66, 6.11], [6.3, 8.781, 10.588], [1.452, 2.243, 10.277], [5.092, 0.491, 13.343], [6.706, 8.83, 6.569], [8.045, 3.649, 6.265], [3.848, 8.141, 17.529], [7.582, 1.367, 14.338], [3.29, 5.213, 6.227], [7.492, 8.192, 12.785], [8.78, 3.005, 11.844], [4.908, 6.636, 9.519], [4.308, 1.724, 12.388], [5.434, 4.023, 9.479], [7.671, 0.296, 11.785], [9.9, 5.651, 15.172], [1.117, 7.121, 7.278], [6.029, 1.553, 14.276], [1.428, 1.684, 5.684], [7.371, 4.934, 5.436], [9.78, 4.975, 8.53], [1.843, 1.686, 11.798], [6.162, 5.963, 5.926], [6.855, 2.518, 6.288], [9.676, 9.382, 6.832], [8.59, 4.231, 7.705], [10.389, 1.69, 6.252], [5.302, 8.266, 9.406], [3.717, 4.89, 7.757], [0.492, 8.458, 6.586], [7.613, 9.165, 11.47], [9.203, 5.091, 10.037], [5.856, 2.434, 9.668], [6.858, 6.622, 13.012], [3.564, 9.078, 24.592], [3.422, 4.185, 19.314], [3.693, 2.653, 20.538], [8.155, 8.681, 17.477], [1.816, 2.678, 24.161], [1.816, 7.926, 24.159], [0.071, 4.485, 19.063], [7.067, 6.637, 24.528], [1.391, 2.972, 19.428], [3.565, 5.262, 23.061], [5.316, 7.926, 24.16], [2.294, 0.73, 18.487], [6.688, 2.652, 20.02], [7.15, 4.612, 17.131], [7.153, 5.507, 20.877], [0.069, 0.013, 23.06], [0.055, 0.66, 20.818], [3.551, 5.512, 20.946], [0.063, 3.828, 24.585], [5.314, 9.393, 22.772], [1.975, 1.282, 20.427], [5.24, 1.304, 20.471], [5.295, 6.832, 20.399], [4.037, 0.987, 17.049], [7.226, 4.376, 19.122], [3.971, 9.509, 16.642], [0.066, 6.639, 24.528], [3.567, 1.388, 24.534], [1.816, 4.142, 22.77], [6.912, 9.435, 18.839], [1.248, 2.053, 17.28], [8.818, 9.397, 22.768], [1.818, 1.415, 22.58], [8.819, 6.668, 22.573], [8.816, 2.676, 24.154], [0.066, 9.08, 24.585], [8.645, 1.446, 20.403], [7.063, 3.826, 24.581], [5.312, 1.414, 22.574], [7.067, 1.387, 24.525], [8.972, 6.916, 20.532], [2.046, 7.135, 20.34], [5.316, 6.665, 22.576], [8.501, 0.222, 18.916], [5.314, 2.676, 24.155], [8.815, 4.145, 22.766], [8.821, 1.417, 22.572], [0.065, 5.262, 23.059], [1.818, 6.664, 22.576], [7.066, 0.01, 23.059], [5.411, 0.405, 18.642], [3.566, 3.829, 24.587], [0.373, 8.393, 15.974], [7.065, 5.262, 23.059], [3.566, 0.011, 23.065], [9.058, 3.192, 19.474], [2.478, 1.563, 15.873], [0.129, 7.965, 20.233], [3.758, 7.99, 20.748], [3.568, 0.167, 20.977], [1.818, 9.39, 22.768], [8.817, 7.929, 24.156], [6.972, 0.19, 20.93], [3.565, 6.637, 24.531], [0.066, 1.387, 24.531], [5.313, 4.143, 22.765], [6.892, 6.257, 14.601], [7.066, 9.078, 24.585], [8.917, 5.785, 18.828], [1.88, 5.548, 18.977], [3.064, 0.555, 11.908], [0.443, 3.911, 17.138], [8.208, 6.324, 16.28], [7.819, 5.55, 12.197], [2.488, 8.047, 18.449], [9.667, 0.06, 14.332], [3.254, 5.333, 11.662], [5.294, 6.623, 12.634], [7.18, 7.996, 20.234], [4.88, 4.519, 15.63], [2.105, 5.398, 14.468], [3.78, 8.787, 13.399], [3.733, 3.056, 17.698], [0.624, 1.412, 12.757], [5.238, 7.997, 18.456], [0.446, 4.088, 14.223], [10.466, 5.415, 20.941], [1.417, 6.496, 16.318], [10.268, 9.406, 17.83], [5.288, 2.798, 13.405]]}, "structure_after_r2SCAN": {"cell_angstrom": [10.5, 10.5, 30.0], "elements": "O O O O O O O O O Si O O Si Si O Si Si Si O O O O O O O Si O O O O O Si O O O O O O O O O O Si Si Si O Si O O O Si O O O Si Si O O Si Si Si O Si O Si Si O O Si O Si Si O Hf O O Hf Hf Hf O O Hf Hf O O O O Hf O O O O Hf Hf Hf Hf Hf O O O O Hf Hf O O O Hf O Hf O O O Hf Hf O O Hf O O Hf O Hf O O O Hf Hf O O O O O O Hf O O O O O O O O O O Bi O O Ba Ba O O Ba O Ba O O O Bi O Bi Bi O", "tags": "011011101101010001010010001001110010000111001101111111010001000001001111211122121221111211221111112221122222122211212222221212211111221222121111111111111111111111", "positions_angstrom": [[2.528, 2.356, 7.951], [3.874, 9.068, 9.462], [9.666, 0.914, 10.35], [9.384, 2.866, 5.678], [2.904, 2.881, 12.368], [10.448, 5.029, 12.295], [10.538, 1.02, 16.545], [5.701, 1.542, 8.336], [4.942, 1.892, 10.847], [2.359, 8.49, 9.857], [9.777, 0.232, 5.948], [2.486, 7.779, 11.271], [1.121, 2.605, 8.725], [8.4, 1.658, 11.048], [4.651, 5.591, 5.408], [5.046, 5.304, 8.563], [5.757, 1.38, 6.724], [10.028, 9.901, 9.884], [10.267, 6.33, 7.764], [5.625, 1.936, 15.633], [6.161, 8.542, 8.066], [0.676, 4.146, 8.568], [5.479, 5.386, 18.864], [8.3, 8.687, 6.396], [2.06, 7.514, 8.549], [2.782, 2.344, 6.332], [3.833, 7.202, 16.114], [6.246, 7.569, 5.623], [6.214, 5.723, 7.531], [9.103, 8.899, 10.805], [1.124, 9.6, 9.917], [9.038, 4.694, 11.571], [2.756, 3.814, 5.644], [6.211, 10.37, 6.249], [7.403, 2.27, 9.947], [10.495, 1.789, 7.884], [9.468, 9.701, 8.402], [2.093, 6.323, 6.239], [4.251, 1.66, 6.11], [6.294, 8.791, 10.57], [1.435, 2.244, 10.269], [5.103, 0.64, 13.321], [6.706, 8.83, 6.569], [8.045, 3.649, 6.265], [4.053, 8.374, 17.269], [7.66, 1.614, 14.042], [3.29, 5.213, 6.227], [7.499, 8.231, 12.751], [8.818, 3.062, 11.784], [4.9, 6.647, 9.507], [4.268, 1.799, 12.34], [5.433, 4.032, 9.478], [7.661, 0.312, 11.735], [10.003, 5.907, 15.062], [1.117, 7.121, 7.278], [6.106, 1.765, 14.086], [1.428, 1.684, 5.684], [7.371, 4.934, 5.436], [9.78, 4.975, 8.53], [1.812, 1.725, 11.801], [6.162, 5.963, 5.926], [6.855, 2.518, 6.288], [9.676, 9.382, 6.832], [8.59, 4.231, 7.705], [10.389, 1.69, 6.252], [5.29, 8.275, 9.395], [3.717, 4.89, 7.757], [0.492, 8.458, 6.586], [7.616, 9.19, 11.428], [9.198, 5.147, 10.012], [5.836, 2.441, 9.66], [6.858, 6.67, 12.945], [3.807, 9.305, 24.348], [3.653, 4.401, 19.113], [3.93, 2.87, 20.331], [8.377, 9.026, 17.13], [2.058, 2.904, 23.918], [2.058, 8.153, 23.916], [0.307, 4.704, 18.825], [7.31, 6.864, 24.285], [1.627, 3.2, 19.209], [3.807, 5.489, 22.818], [5.558, 8.152, 23.917], [2.504, 0.944, 18.248], [6.938, 2.849, 19.806], [7.364, 4.756, 16.939], [7.402, 5.735, 20.642], [0.311, 0.239, 22.817], [0.292, 0.885, 20.579], [3.781, 5.748, 20.714], [0.306, 4.055, 24.342], [5.556, 9.619, 22.529], [2.21, 1.506, 20.192], [5.472, 1.512, 20.243], [5.541, 7.06, 20.143], [4.268, 1.215, 16.85], [7.465, 4.565, 18.915], [4.175, 9.75, 16.397], [0.309, 6.865, 24.284], [3.809, 1.615, 24.291], [2.058, 4.368, 22.526], [7.153, 9.676, 18.561], [1.469, 2.261, 17.043], [9.06, 9.623, 22.525], [2.06, 1.642, 22.336], [9.061, 6.894, 22.33], [9.058, 2.902, 23.911], [0.309, 9.306, 24.342], [8.873, 1.665, 20.173], [7.305, 4.053, 24.338], [5.554, 1.64, 22.33], [7.309, 1.613, 24.282], [9.215, 7.134, 20.292], [2.285, 7.351, 20.1], [5.558, 6.891, 22.333], [8.757, 0.442, 18.689], [5.556, 2.903, 23.912], [9.057, 4.372, 22.523], [9.063, 1.643, 22.329], [0.307, 5.488, 22.816], [2.06, 6.89, 22.333], [7.308, 0.237, 22.816], [5.646, 0.629, 18.406], [3.808, 4.056, 24.344], [0.645, 8.659, 15.711], [7.307, 5.488, 22.816], [3.808, 0.238, 22.822], [9.304, 3.408, 19.249], [2.73, 1.837, 15.661], [0.363, 8.184, 19.992], [4.005, 8.208, 20.49], [3.802, 0.384, 20.73], [2.061, 9.617, 22.524], [9.059, 8.155, 23.913], [7.203, 0.394, 20.687], [3.808, 6.864, 24.288], [0.308, 1.614, 24.288], [5.555, 4.37, 22.522], [6.964, 6.293, 14.519], [7.308, 9.304, 24.342], [9.158, 6.006, 18.579], [2.12, 5.765, 18.738], [3.029, 0.602, 11.933], [0.67, 4.124, 16.903], [8.297, 6.529, 16.146], [7.778, 5.583, 12.118], [2.709, 8.276, 18.208], [9.597, 0.088, 14.211], [3.261, 5.405, 11.66], [5.288, 6.683, 12.622], [7.436, 8.209, 19.924], [4.974, 4.698, 15.421], [2.174, 5.557, 14.321], [3.788, 8.88, 13.412], [3.973, 3.258, 17.526], [0.582, 1.458, 12.743], [5.458, 8.203, 18.165], [0.478, 4.257, 14.194], [10.705, 5.636, 20.696], [1.574, 6.747, 16.126], [10.514, 9.651, 17.586], [5.288, 2.956, 13.223]]}, "run_times": ["melt and quench of 2 cells with the learned potential PET-MAD, 64 runs (162 atoms): 2,281 to 5,493 s each on 4 vCPUs (AMD EPYC, Intel Xeon).", "r²SCAN relaxation, 128 runs (162 atoms): 98 to 1,058 s each on 16 vCPUs (AMD EPYC, Intel Xeon).", "HSE06 single point, 4 runs (162 atoms): 398 to 1,083 s each on 16 vCPUs (AMD EPYC, Intel Xeon)."]}